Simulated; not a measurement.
{"formula": "Zr2Pd2Ag", "space_group": "P4/mbm", "property": "electric field gradients and quadrupole couplings", "method": {"name": "r²SCAN", "program": "our DFT code", "known_error": "In our tests on 74 crystals, 83 quadrupole couplings of various elements lay typically 10% from the measured ones, and within 25% four times in five, though small ones can be far off."}, "notes": ["The gradients are for atoms at rest. Vzz is the tensor's principal value of largest size. A coupling is the size of eQVzz/h, for the isotope's tabulated quadrupole moment Q (Stone, IAEA, INDC(NDS)-0833, 2021).", "The gradient at Pd is what is left of large parts that cancel. In our repeats of gradients over 0.3 × 10²¹ V/m² that passed our other checks, our DFT code's and VASP's sizes differed by over a quarter at 3 of 36 sites of Pd and 12 of 55 of Pt."], "caution": "Some of these results are doubtful; see the notes after them.", "structure": {"cell": {"a": 7.501, "c": 3.337}, "sites": [["Zr", "4g", 0.1712, 0.6712, 0], ["Pd", "4h", 0.3703, 0.8703, 0.5], ["Ag", "2b", 0, 0, 0.5]], "relaxed_in": "r²SCAN", "starting_structure": "a calculated one from the Alexandria database"}, "values": {"sites": {"Zr": {"Vzz_1e21_V_per_m2": -5.12, "asymmetry": 0.52, "isotope": "91Zr", "quadrupole_coupling_size_MHz": 21.8, "highest_NQR_line_MHz": 6.24}, "Pd": {"Vzz_1e21_V_per_m2": 9.45, "asymmetry": 0.28, "Vzz_axis": "along c", "isotope": "105Pd", "quadrupole_coupling_size_MHz": 151, "highest_NQR_line_MHz": 44.6}, "Ag": {"Vzz_1e21_V_per_m2": 9.54, "asymmetry": 0.0}}}, "ground_state": {"method": "r²SCAN", "program": "our DFT code", "energy_above_hull_meV_per_atom": 40, "magnetic_order": "none"}, "notes_on_the_results": {"notes": ["By Löwdin's projections, Pd's d orbitals hold 9.21 electrons, and dxy + dx²−y² − (dxz + dyz)/2 − dz² is 0.00, with z along the axis of Vzz. These counts move charge from anions to cations, so they compare only between sites with like neighbours, and to about 0.03 electron. A positive imbalance makes Vzz more positive, but uneven p orbitals, which aren't counted, often outweigh it.", "At Zr and Ag, a coarser mesh of k-points may change the gradient by up to a quarter, or by 0.04 × 10²¹ V/m² where it is small."]}, "run_times": {"this_property": ["Our DFT code, r²SCAN single point with electric field gradients (10 atoms, 2,106 k-points): 17 s on 16 vCPUs (AMD EPYC).", "Our DFT code, r²SCAN single point with electric field gradients (10 atoms, 980 k-points): 35 s on 4 vCPUs (AMD EPYC).", "Our DFT code, r²SCAN single point (10 atoms, 450 k-points): 32 s on 4 vCPUs (AMD EPYC).", "Together these used 9.0 vCPU-minutes."]}}